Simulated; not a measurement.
{"material": "amorphous Ge₃₆Si₂₇Te₂₁Se₁₆", "family": "selector and phase-change alloys", "design": {"base": "Ge", "second": "Te", "second_percent": 21, "third": "Si", "third_percent": 27, "fourth": "Se", "fourth_percent": 16}, "nominal_atomic_percent": {"Ge": 36.0, "Se": 16.0, "Si": 27.0, "Te": 21.0}, "method": "One cell of this glass, which learned potentials quenched from the melt and DFT then relaxed. One cell's values scatter about the glass's. The melts were cooled under a load, which was chosen to bring six trial glasses near their measured densities. So fast a quench leaves more disorder than a real glass has, and the composition may really crystallise or unmix. VASP then calculated the cells in r²SCAN+rVV10 at one k-point, without spin. A cell counts as relaxed if no force is over 0.15 eV/Å. A learned potential proposes how the ions follow a strain or a field, and directions in which it slides are pinned. That can leave one cell's modulus a fifth too high. The moduli are Voigt's averages, an upper bound. Neighbours are counted within 0.4 Å of the sum of their covalent radii but not across four-membered rings, and their means are over the atoms. The mean bond length averages each kind of bond's median. The formation energy is from the elements' crystals and molecules, whose runs had their own cutoff and k-meshes, with no correction. The electrons' responses are plain r²SCAN's. The spectrum is of independent electrons on a finer mesh, with the empty bands raised by HSE06's shift. Tauc's line is fitted where α is 100,000 to 400,000 per cm. The index is at 1550 nm, from that spectrum alone. The index leaves out the defects' absorption, below the Tauc gap or under 0.25 eV in r²SCAN. A nearly gapless cell's index can be a fifth from the others'.", "check_against_measurements": {"summary": "Against measurements on chalcogenide films and glasses, this method's mean error, and its root-mean-square error in a change, were: density 3% low and 4% (32 cases, and 1 with no value); Young's modulus 14% low and 20% (32 cases); index 7% high and 11% (18 cases); dielectric constant κ 4% high and 24% (8 cases, and 2 with no value); Tauc gap 22% low and 29% (27 cases). Over amorphous materials of all sorts, they were 1% high and 2% for 50 bond lengths, and 1% high and 13% for 53 coordination numbers. Between like materials the Tauc gap did no better than predicting no change. There were too few cases to judge dielectric constant κ. No formation energy or thermal conductivity was compared.", "properties": {"density": {"bar": "met", "least_change_taken_as_resolved": "10%"}, "Young's modulus": {"bar": "missed, with an error in a change of 20%, against a bar of 13% and 44% for predicting no change", "least_change_taken_as_resolved": "22%"}, "refractive index": {"bar": "missed, with an error in a change of 11%, against a bar of 3.5% and 22% for predicting no change", "least_change_taken_as_resolved": "13%"}, "mean bond length": {"bar": "missed, with an error in a change of 2.7% among films, against a bar of 2% and 22% for predicting no change", "least_change_taken_as_resolved": "4%"}, "mean coordination number": {"bar": "missed, with an error in a change of 13% (15% among films), against a bar of 10% and 69% for predicting no change", "least_change_taken_as_resolved": "17%"}}, "failed": {"Tauc gap, between like materials": "an error in a change of 29%, against a bar of 9% and 24% for predicting no change"}}, "atoms_in_the_cell": {"Ge": 36, "Se": 16, "Si": 27, "Te": 21}, "density_g_per_cm3": 4.525, "youngs_modulus_gpa": 45.997, "mean_coordination": 3.24, "mean_bond_length_angstrom": 2.47, "formation_energy_ev_per_atom": 0.014, "static_dielectric_constant": 16.085, "refractive_index": 3.852, "tauc_gap_ev": 0.718, "bulk_modulus_gpa": 32.743, "shear_modulus_gpa": 18.168, "electronic_dielectric_constant": 12.372, "hse06_gap_between_levels_at_gamma_ev": 0.69, "failures": [], "structure_from_the_learned_potential": {"cubic_cell_side_angstrom": 13.971, "positions_angstrom": {"Ge": [[13.183, 5.765, 3.587], [1.304, 12.547, 1.442], [2.215, 12.393, 9.613], [7.243, 2.268, 4.035], [6.543, 13.413, 1.266], [10.405, 7.93, 2.849], [0.686, 5.92, 7.354], [12.106, 12.813, 10.071], [8.074, 6.322, 13.833], [0.109, 7.521, 0.114], [13.178, 13.422, 7.953], [10.532, 2.993, 9.859], [4.681, 12.129, 9.805], [3.263, 3.401, 5.101], [11.642, 3.965, 4.143], [9.625, 1.716, 7.772], [12.265, 0.25, 13.265], [8.334, 3.152, 6.116], [9.849, 4.979, 5.493], [10.816, 3.065, 2.001], [8.321, 10.874, 6.46], [2.021, 8.943, 10.822], [4.439, 0.635, 2.067], [10.798, 11.337, 1.312], [8.722, 6.423, 3.819], [5.48, 2.553, 8.358], [6.888, 7.995, 4.403], [2.659, 7.24, 3.154], [0.82, 0.158, 13.085], [13.777, 7.257, 5.453], [4.909, 6.603, 3.98], [13.134, 2.325, 5.143], [1.047, 3.499, 6.415], [12.228, 6.759, 1.588], [7.679, 5.179, 1.997], [4.9, 2.85, 3.255]], "Se": [[7.275, 5.548, 8.972], [10.233, 13.312, 2.499], [0.392, 12.011, 6.346], [10.796, 9.58, 4.56], [8.591, 8.666, 9.921], [12.494, 3.565, 8.43], [8.844, 8.597, 13.437], [3.501, 3.303, 9.46], [13.258, 4.166, 13.193], [13.119, 10.723, 1.959], [12.298, 10.159, 12.191], [3.723, 10.675, 6.539], [1.285, 8.774, 4.35], [1.056, 8.882, 8.508], [9.715, 4.961, 12.729], [12.141, 6.841, 10.612]], "Si": [[12.429, 5.837, 8.535], [2.256, 12.427, 12.049], [11.727, 8.317, 6.203], [1.919, 10.884, 13.748], [9.738, 12.376, 9.79], [1.149, 0.454, 8.956], [7.047, 8.786, 6.665], [8.382, 7.36, 8.051], [2.515, 7.272, 0.733], [4.696, 5.236, 5.937], [1.76, 10.896, 7.799], [5.323, 5.023, 2.253], [9.433, 10.37, 8.59], [11.942, 1.109, 10.962], [13.81, 9.858, 13.868], [6.542, 4.344, 7.165], [13.773, 6.181, 12.109], [4.837, 8.946, 7.59], [11.747, 0.871, 1.625], [10.516, 6.576, 7.202], [8.443, 2.935, 2.046], [11.355, 4.814, 0.38], [9.17, 9.46, 1.551], [2.322, 2.106, 7.904], [11.263, 12.021, 13.077], [4.156, 5.54, 0.271], [8.302, 13.917, 8.722]], "Te": [[6.482, 12.506, 7.666], [11.871, 9.885, 8.172], [2.26, 1.849, 0.683], [13.846, 0.782, 3.096], [7.658, 1.622, 0.111], [7.033, 1.556, 10.228], [4.197, 1.098, 6.509], [8.919, 12.242, 12.182], [0.447, 1.919, 10.904], [2.051, 6.189, 11.029], [3.84, 9.288, 13.886], [3.911, 3.339, 13.002], [3.519, 6.712, 7.637], [1.588, 4.829, 2.968], [7.024, 10.041, 2.743], [4.788, 9.415, 10.133], [5.834, 6.226, 12.436], [6.935, 13.689, 3.973], [11.455, 0.519, 6.173], [3.143, 12.711, 3.352], [4.678, 13.151, 12.261]]}}, "structure_relaxed_by_dft": {"cubic_cell_side_angstrom": 13.898, "positions_angstrom": {"Ge": [[13.111, 5.745, 3.64], [1.268, 12.512, 1.373], [2.241, 12.379, 9.52], [7.185, 2.238, 3.996], [6.499, 13.342, 1.2], [10.345, 7.923, 2.836], [0.689, 5.877, 7.409], [12.116, 12.734, 10.07], [8.033, 6.3, 13.767], [0.111, 7.491, 0.115], [13.041, 13.337, 7.914], [10.338, 2.961, 9.823], [4.702, 12.093, 9.689], [3.24, 3.465, 5.051], [11.594, 3.93, 4.179], [9.578, 1.667, 7.683], [12.167, 0.286, 13.189], [8.303, 3.093, 6.062], [9.798, 4.944, 5.473], [10.788, 3.065, 2.03], [8.308, 10.767, 6.448], [2.046, 8.97, 10.815], [4.374, 0.617, 2.002], [10.719, 11.32, 1.33], [8.694, 6.395, 3.808], [5.439, 2.465, 8.326], [6.871, 7.951, 4.371], [2.655, 7.26, 3.122], [0.778, 0.199, 12.944], [13.724, 7.225, 5.496], [4.888, 6.59, 3.961], [13.028, 2.278, 5.217], [1.031, 3.546, 6.339], [12.171, 6.751, 1.617], [7.628, 5.162, 1.987], [4.853, 2.837, 3.242]], "Se": [[7.325, 5.418, 8.955], [10.152, 13.299, 2.521], [0.374, 11.935, 6.305], [10.703, 9.574, 4.588], [8.595, 8.575, 9.88], [12.323, 3.5, 8.388], [8.856, 8.553, 13.356], [3.47, 3.314, 9.39], [13.227, 4.141, 13.153], [13.057, 10.686, 1.964], [12.154, 10.091, 12.165], [3.67, 10.588, 6.495], [1.23, 8.773, 4.271], [1.069, 8.801, 8.527], [9.66, 4.893, 12.685], [12.056, 6.789, 10.573]], "Si": [[12.323, 5.774, 8.475], [2.26, 12.418, 11.964], [11.651, 8.278, 6.2], [1.922, 10.824, 13.615], [9.749, 12.295, 9.751], [1.091, 0.489, 8.886], [7.018, 8.719, 6.621], [8.331, 7.274, 8.009], [2.528, 7.244, 0.698], [4.734, 5.236, 5.927], [1.726, 10.814, 7.763], [5.274, 4.989, 2.216], [9.412, 10.298, 8.547], [11.809, 1.141, 10.871], [13.73, 9.825, 13.794], [6.531, 4.248, 7.143], [13.722, 6.154, 12.028], [4.861, 8.907, 7.559], [11.716, 0.887, 1.633], [10.442, 6.524, 7.179], [8.413, 2.917, 2.029], [11.316, 4.801, 0.394], [9.108, 9.436, 1.538], [2.281, 2.125, 7.826], [11.153, 11.985, 13.023], [4.123, 5.491, 0.243], [8.304, 13.827, 8.688]], "Te": [[6.464, 12.449, 7.589], [11.842, 9.849, 8.155], [2.158, 1.814, 0.683], [13.809, 0.838, 3.125], [7.666, 1.6, 0.069], [7.019, 1.494, 10.224], [4.155, 1.031, 6.489], [8.809, 12.157, 12.101], [0.403, 1.984, 10.821], [2.114, 6.204, 11.017], [3.875, 9.273, 13.781], [3.881, 3.279, 12.939], [3.711, 6.654, 7.732], [1.584, 4.831, 2.942], [6.903, 9.95, 2.659], [4.834, 9.42, 10.093], [5.799, 6.221, 12.355], [6.867, 13.56, 3.909], [11.312, 0.399, 6.068], [3.153, 12.521, 3.242], [4.705, 13.142, 12.12]]}}, "run_times": ["melt and quench on a learned NEP in LAMMPS, and an anneal on PET-MAD-S 1.6, 6 runs (100 atoms): 745 to 1,446 s each on 4 vCPUs (AMD EPYC, Intel Xeon).", "r²SCAN+rVV10 relaxation in VASP, 6 runs (100 atoms): 340 to 1,103 s each on 16 vCPUs (AMD EPYC, Intel Xeon).", "r²SCAN response to a field in VASP, 3 runs (100 atoms): 1,032 to 3,316 s each on 16 vCPUs (AMD EPYC, Intel Xeon).", "r²SCAN+rVV10 force constants in VASP, 3 runs (100 atoms): 511 to 651 s each on 16 vCPUs (AMD EPYC).", "r²SCAN+rVV10 elastic constants in VASP, 6 runs (100 atoms): 689 to 1,181 s each on 16 vCPUs (AMD EPYC, Intel Xeon).", "HSE06 levels in VASP, 4 runs (100 atoms): 140 to 189 s each on 16 vCPUs (AMD EPYC).", "r²SCAN optical spectrum in VASP, 4 runs (100 atoms): 350 to 716 s each on 16 vCPUs (AMD EPYC).", "r²SCAN response to a field in VASP, with no result: 86 s on 16 vCPUs (AMD EPYC)."]}